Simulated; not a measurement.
{"material": "Zn(0001) on Al₂O₃(0001) (corundum structure)", "family": "metal films on oxides and halides", "design": {"metal": "Zn(0001)", "substrate": "Al2O3(0001)"}, "interface": "Zn(0001) on Al₂O₃(0001) (corundum structure)", "metal_structure": "hcp", "model": "A clean film on a clean face, at 0 K. It is strained to a common cell with at least six of its atoms to a layer, and never to a smaller one or a multiple of that, even where the two lattices match, so it usually meets the face at many different sites. The work of adhesion is the work to part them, or twice the metal's surface energy if that is less. The contact angle follows from it by the Young–Dupré equation.", "method": "r²SCAN+rVV10 with PAW at 450 eV, in the DFT code. The learned potential PET-MAD searched for the face's reconstruction and the film's placing, and DFT relaxed the lowest that it found, with the ceramic's lower half held and the film's outer layers rigid. There is no dipole correction. Each material's crystal and surface energy, and an insulator's band edges, were calculated once beforehand, and aren't among this design's timed runs.", "check_against_measurements": {"summary": "The work of adhesion was compared with published wetting, mostly read at second hand (Harding 1970, Ogino 1973, Li 1992, Gladkikh 2015, and others). Nearly all is of liquid drops, whose works were divided by 0.78, the median ratio of the liquids' measured tensions to the calculated surface energies. On 46 pairs, changes were 0.73 J/m² off, against 0.84 for predicting none, but changes of substrate alone were no better than predicting none, and Fe, Co and Ni on silica came out about 1 J/m² too low. So the least change is supported only for a change of metal. A single contact angle, fitted to all pairs, does better, at 0.60. Pairs that reacted in the laboratory were left out, though some are allowed here, such as Ti on MgO. The angle was not scored, and the height and the barrier are unchecked. Three pairs that were found later, on Y₂O₃ and BaTiO₃, were missed by 0.4 to 0.6 J/m², and leave those figures nearly as they are. Only 16 of the listed crystals were compared, so the rest are unchecked, as are films of Sb, Bi and compounds.", "properties": {"work of adhesion": {"bar": "missed, with an error in a change of 0.73 J/m² where at most 0.45 was allowed, and 73% of signs right where 80% were needed", "least_change_taken_as_resolved": "0.8 J/m²"}}, "failed": {"a work of adhesion's change between two substrates": "an error in a change of 0.68 J/m², against a bar of 0.45 and 0.60 for predicting no change"}}, "work_of_adhesion_J_per_m2": 0.74, "work_to_part_J_per_m2": 0.74, "work_to_part_before_sides_relax_J_per_m2": 1.17, "work_to_part_by_PET_MAD_J_per_m2": 0.42, "given_back_as_sides_relax_J_per_m2": {"film": 0.17, "ceramic": 0.26}, "contact_angle_degrees": 73, "metal_surface_energy_J_per_m2": 0.58, "ceramic_surface_energy_mean_of_both_faces_J_per_m2": 2.13, "first_layer_above_highest_ceramic_atom_angstrom": 2.28, "first_layer_to_nearest_ceramic_atom": {"Zn–Al": {"least_angstrom": 2.68, "mean_angstrom": 2.92, "film_atoms": 13, "film_atoms_near_the_least": 11, "near_means_within_angstrom": 0.35}, "Zn–O": {"least_angstrom": 2.24, "mean_angstrom": 2.91, "film_atoms": 13, "film_atoms_near_the_least": 3, "near_means_within_angstrom": 0.35}}, "in_the_top_angstrom_of_a_cell_of_the_bare_face": "1 Al and 3 O", "area_angstrom2": 78.2, "film_principal_strains": [0.0071, 0.0071], "angle_as_laid_between_film_shortest_in_plane_bond_and_face_shortest_repeat_degrees": 13.9, "k_mesh": [3, 3, 1], "electron_barrier_with_HSE06_edges_eV": 5.14, "ceramic_HSE06_gap_on_its_mesh_eV": 8.16, "barrier_range_over_the_middle_atoms_eV": 0.24, "barrier_definition": "The bulk's HSE06 conduction edge, lined up on the electrostatic potential at the slab's middle atoms, less the slab's r²SCAN+rVV10 Fermi level. The range is the span of those atoms' line-ups. That span is between single sites of a thin, relaxed slab, and isn't the mean's error. In 173 test designs the innermost atoms alone moved the mean by at most about 0.25 eV.", "bulk_HSE06_and_r2SCAN_edges_seconds_on_16_CPUs": 27, "structure_relaxed_by_PET_MAD": {"cell_angstrom": [[9.504, 0.0, 0.0], [-4.752, 8.231, 0.0], [0.0, 0.0, 27.729]], "elements": ["Al", "Al", "Al", "Al", "O", "O", "O", "O", "O", "O", "O", "O", "O", "O", "O", "O", "Al", "Al", "Al", "Al", "Al", "Al", "Al", "Al", "O", "O", "O", "O", "O", "O", "O", "O", "O", "O", "O", "O", "Al", "Al", "Al", "Al", "Al", "Al", "Al", "Al", "O", "O", "O", "O", "O", "O", "O", "O", "O", "O", "O", "O", "Al", "Al", "Al", "Al", "Al", "Al", "Al", "Al", "O", "O", "O", "O", "O", "O", "O", "O", "O", "O", "O", "O", "Al", "Al", "Al", "Al", "Zn", "Zn", "Zn", "Zn", "Zn", "Zn", "Zn", "Zn", "Zn", "Zn", "Zn", "Zn", "Zn", "Zn", "Zn", "Zn", "Zn", "Zn", "Zn", "Zn", "Zn", "Zn", "Zn", "Zn", "Zn", "Zn", "Zn", "Zn", "Zn", "Zn", "Zn", "Zn", "Zn", "Zn", "Zn", "Zn", "Zn", "Zn", "Zn", "Zn", "Zn", "Zn", "Zn", "Zn", "Zn", "Zn", "Zn", "Zn", "Zn", "Zn", "Zn", "Zn"], "positions_angstrom": [[-0.002, 2.741, 5.5], [-2.378, 6.857, 5.5], [4.75, 2.741, 5.5], [2.374, 6.857, 5.5], [3.876, 1.307, 5.658], [1.5, 5.422, 5.658], [8.628, 1.307, 5.658], [6.252, 5.422, 5.658], [1.678, 2.702, 5.659], [-0.698, 6.817, 5.659], [6.43, 2.702, 5.659], [4.054, 6.817, 5.659], [1.569, 0.101, 5.658], [-0.807, 4.216, 5.658], [6.321, 0.101, 5.658], [3.945, 4.216, 5.658], [4.75, 8.229, 6.536], [7.127, 4.114, 6.536], [-0.002, 8.229, 6.536], [2.374, 4.114, 6.536], [2.375, 1.37, 6.803], [-0.002, 5.486, 6.803], [7.127, 1.37, 6.803], [4.751, 5.486, 6.803], [-1.479, 8.226, 7.804], [0.897, 4.111, 7.804], [3.273, 8.226, 7.804], [5.649, 4.111, 7.804], [-1.635, 2.836, 7.804], [-4.011, 6.952, 7.804], [3.118, 2.836, 7.804], [0.742, 6.952, 7.804], [0.735, 1.281, 7.804], [-1.641, 5.396, 7.804], [5.487, 1.281, 7.804], [3.111, 5.396, 7.804], [-0.0, 2.744, 8.661], [-2.376, 6.859, 8.661], [4.752, 2.744, 8.661], [2.376, 6.859, 8.661], [0.0, -0.001, 9.147], [-2.377, 4.114, 9.148], [4.751, -0.0, 9.15], [2.376, 4.116, 9.15], [1.471, 2.743, 9.993], [-0.892, 6.846, 10.006], [6.225, 2.738, 9.986], [3.845, 6.85, 9.977], [-0.731, 4.029, 10.0], [-3.103, 8.134, 9.978], [4.021, 4.022, 9.984], [1.636, 8.129, 10.002], [-0.741, 1.472, 9.98], [-3.109, 5.584, 9.996], [4.01, 1.472, 9.983], [1.624, 5.584, 10.005], [2.376, 1.366, 10.972], [-0.002, 5.48, 10.981], [7.134, 1.372, 10.982], [4.748, 5.493, 10.973], [0.001, 2.728, 11.25], [-2.384, 6.864, 11.254], [4.751, 2.744, 11.243], [2.388, 6.864, 11.251], [0.872, 1.417, 12.136], [-1.516, 5.55, 12.187], [5.627, 1.434, 12.136], [3.239, 5.536, 12.122], [3.092, 0.039, 12.122], [0.702, 4.14, 12.178], [7.845, 0.04, 12.132], [5.45, 4.163, 12.139], [3.176, 2.642, 12.139], [0.82, 6.765, 12.214], [7.931, 2.652, 12.126], [5.545, 6.773, 12.131], [4.752, 8.231, 12.569], [7.116, 4.093, 12.54], [-0.007, 8.261, 12.553], [2.394, 4.111, 12.55], [6.156, 7.657, 15.188], [8.001, 5.821, 14.615], [8.724, 8.307, 15.258], [9.144, 1.415, 15.2], [9.85, 3.934, 14.634], [10.569, 6.474, 14.481], [16.066, 0.77, 14.906], [11.661, 1.964, 14.734], [12.354, 4.558, 15.276], [13.081, 7.099, 15.176], [14.202, 2.634, 15.048], [5.387, 5.165, 14.743], [7.293, 3.306, 15.251], [6.556, 6.202, 17.477], [8.39, 4.349, 17.504], [9.113, 6.836, 17.509], [4.72, 8.126, 17.546], [10.217, 2.45, 17.491], [10.909, 4.967, 17.51], [11.64, 7.488, 17.484], [12.024, 0.532, 17.494], [12.753, 3.056, 17.511], [13.5, 5.594, 17.483], [14.592, 1.152, 17.506], [15.321, 3.701, 17.514], [7.641, 1.793, 17.487], [6.181, 7.702, 19.859], [8.009, 5.803, 19.859], [8.74, 8.335, 19.859], [9.105, 1.371, 19.859], [9.836, 3.903, 19.859], [10.568, 6.436, 19.859], [16.051, 0.737, 19.859], [11.664, 2.004, 19.859], [12.395, 4.536, 19.859], [13.126, 7.069, 19.859], [14.223, 2.637, 19.859], [5.45, 5.17, 19.859], [7.278, 3.27, 19.859], [6.547, 6.225, 22.229], [8.374, 4.325, 22.229], [9.105, 6.858, 22.229], [4.719, 8.124, 22.229], [10.202, 2.426, 22.229], [10.933, 4.958, 22.229], [11.664, 7.491, 22.229], [12.03, 0.526, 22.229], [12.761, 3.059, 22.229], [13.492, 5.592, 22.229], [14.589, 1.16, 22.229], [15.32, 3.692, 22.229], [7.643, 1.793, 22.229]]}, "structure_relaxed_by_DFT": {"cell_angstrom": [[9.504, 0.0, 0.0], [-4.752, 8.231, 0.0], [0.0, 0.0, 27.729]], "elements": ["Al", "Al", "Al", "Al", "O", "O", "O", "O", "O", "O", "O", "O", "O", "O", "O", "O", "Al", "Al", "Al", "Al", "Al", "Al", "Al", "Al", "O", "O", "O", "O", "O", "O", "O", "O", "O", "O", "O", "O", "Al", "Al", "Al", "Al", "Al", "Al", "Al", "Al", "O", "O", "O", "O", "O", "O", "O", "O", "O", "O", "O", "O", "Al", "Al", "Al", "Al", "Al", "Al", "Al", "Al", "O", "O", "O", "O", "O", "O", "O", "O", "O", "O", "O", "O", "Al", "Al", "Al", "Al", "Zn", "Zn", "Zn", "Zn", "Zn", "Zn", "Zn", "Zn", "Zn", "Zn", "Zn", "Zn", "Zn", "Zn", "Zn", "Zn", "Zn", "Zn", "Zn", "Zn", "Zn", "Zn", "Zn", "Zn", "Zn", "Zn", "Zn", "Zn", "Zn", "Zn", "Zn", "Zn", "Zn", "Zn", "Zn", "Zn", "Zn", "Zn", "Zn", "Zn", "Zn", "Zn", "Zn", "Zn", "Zn", "Zn", "Zn", "Zn", "Zn", "Zn", "Zn", "Zn"], "positions_angstrom": [[-0.002, 2.741, 5.5], [-2.378, 6.857, 5.5], [4.75, 2.741, 5.5], [2.374, 6.857, 5.5], [3.876, 1.307, 5.658], [1.5, 5.422, 5.658], [8.628, 1.307, 5.658], [6.252, 5.422, 5.658], [1.678, 2.702, 5.659], [-0.698, 6.817, 5.659], [6.43, 2.702, 5.659], [4.054, 6.817, 5.659], [1.569, 0.101, 5.658], [-0.807, 4.216, 5.658], [6.321, 0.101, 5.658], [3.945, 4.216, 5.658], [4.75, 8.229, 6.536], [7.127, 4.114, 6.536], [-0.002, 8.229, 6.536], [2.374, 4.114, 6.536], [2.375, 1.37, 6.803], [-0.002, 5.486, 6.803], [7.127, 1.37, 6.803], [4.751, 5.486, 6.803], [-1.479, 8.226, 7.804], [0.897, 4.111, 7.804], [3.273, 8.226, 7.804], [5.649, 4.111, 7.804], [-1.635, 2.836, 7.804], [-4.011, 6.952, 7.804], [3.118, 2.836, 7.804], [0.742, 6.952, 7.804], [0.735, 1.281, 7.804], [-1.641, 5.396, 7.804], [5.487, 1.281, 7.804], [3.111, 5.396, 7.804], [0.0, 2.744, 8.661], [-2.376, 6.859, 8.661], [4.752, 2.744, 8.661], [2.376, 6.859, 8.661], [0.0, -0.001, 9.128], [-2.375, 4.113, 9.131], [4.751, 0.0, 9.133], [2.378, 4.116, 9.132], [1.472, 2.748, 9.996], [-0.892, 6.846, 10.005], [6.225, 2.745, 9.987], [3.844, 6.852, 9.968], [-0.73, 4.03, 10.002], [-3.104, 8.133, 9.972], [4.019, 4.02, 9.988], [1.633, 8.126, 9.998], [-0.736, 1.472, 9.974], [-3.104, 5.581, 9.997], [4.012, 1.474, 9.979], [1.624, 5.581, 10.007], [2.379, 1.363, 10.955], [-0.002, 5.484, 10.966], [7.133, 1.37, 10.97], [4.749, 5.497, 10.959], [0.003, 2.723, 11.236], [-2.385, 6.868, 11.243], [4.752, 2.744, 11.243], [2.391, 6.868, 11.24], [0.877, 1.413, 12.131], [-1.517, 5.547, 12.19], [5.63, 1.433, 12.124], [3.244, 5.539, 12.103], [3.098, 0.04, 12.103], [0.702, 4.136, 12.189], [7.851, 0.041, 12.118], [5.448, 4.17, 12.146], [3.169, 2.637, 12.138], [0.819, 6.766, 12.212], [7.935, 2.648, 12.104], [5.546, 6.776, 12.121], [4.751, 8.23, 12.592], [7.116, 4.078, 12.54], [-0.007, 8.27, 12.567], [2.408, 4.119, 12.553], [6.176, 7.654, 15.093], [8.012, 5.856, 14.499], [8.738, 8.318, 15.162], [9.148, 1.43, 15.114], [9.821, 3.912, 14.468], [10.59, 6.452, 14.419], [16.069, 0.772, 14.917], [11.688, 1.931, 14.515], [12.338, 4.53, 15.172], [13.08, 7.076, 15.088], [14.206, 2.646, 15.134], [5.357, 5.168, 14.591], [7.289, 3.334, 15.151], [6.56, 6.212, 17.368], [8.388, 4.361, 17.372], [9.117, 6.839, 17.379], [4.725, 8.134, 17.412], [10.215, 2.46, 17.376], [10.901, 4.965, 17.374], [11.641, 7.49, 17.376], [12.018, 0.536, 17.384], [12.744, 3.065, 17.399], [13.494, 5.61, 17.384], [14.59, 1.155, 17.402], [15.323, 3.723, 17.405], [7.651, 1.805, 17.388], [6.181, 7.711, 19.704], [8.009, 5.811, 19.704], [8.74, 8.344, 19.704], [9.105, 1.379, 19.704], [9.836, 3.912, 19.704], [10.568, 6.444, 19.704], [16.051, 0.746, 19.704], [11.664, 2.012, 19.704], [12.395, 4.545, 19.704], [13.126, 7.078, 19.704], [14.223, 2.646, 19.704], [5.45, 5.178, 19.704], [7.278, 3.279, 19.704], [6.547, 6.233, 22.075], [8.374, 4.334, 22.075], [9.105, 6.866, 22.075], [4.719, 8.133, 22.075], [10.202, 2.434, 22.075], [10.933, 4.967, 22.075], [11.664, 7.5, 22.075], [12.03, 0.535, 22.075], [12.761, 3.068, 22.075], [13.492, 5.6, 22.075], [14.589, 1.168, 22.075], [15.32, 3.701, 22.075], [7.643, 1.801, 22.075]]}, "notes_on_the_results": {"warnings": ["The ceramic's top, from which the height is taken, is at its highest Al, and 0.31 Å above the bare face's. Of the atoms in its outer 1 Å, 4 of 4 Al have risen by 0.26 to 0.31 Å. The rest have kept their heights within 0.1 Å."]}, "run_times": ["search of a film's placings with PET-MAD (132 atoms): 118 s on 16 vCPUs (AMD EPYC).", "r²SCAN+rVV10 relaxation of a slab, 5 runs (52 to 132 atoms): 27 to 249 s each on 16 vCPUs (AMD EPYC, Intel Xeon).", "r²SCAN+rVV10 levels of a slab (132 atoms): 124 s on 16 vCPUs (Intel Xeon)."]}